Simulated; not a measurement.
{"material": "amorphous Dy₀.₈Be₀.₂O₁.₄ on 4H-SiC", "family": "amorphous insulators on GaN and silicon carbide", "design": {"channel": "4H-SiC", "host": "Dy", "guest": "Be", "share": 0.2, "nitrogen": 0}, "what": "one periodic stack of amorphous Dy₀.₈Be₀.₂O₁.₄ and 4H-SiC(0001), with two interfaces", "formula": "Be8Dy32C120H24O68Si120", "method": "Quenched from the melt with the learned potential PET-MAD, and partly relaxed in r²SCAN (our DFT code) with the channel's inner planes held. The barriers use this stack's line-up, HSE06 edges for the channel, and dielectric-dependent PBE0 edges for the vibrating glass. The channel is two mirrored halves, whose backs are capped with hydrogen and face each other across a gap.", "check_against_measurements": {"summary": "Barriers for holes were compared with 18 photoemission values from three groups, mostly of simple oxides on GaN. A change of insulator within one group's values was 0.63 eV off, against 1.03 eV for predicting no change, but among the metal oxides alone it was hardly better than predicting no change. Barriers for electrons failed the same check (1.6 eV off, no better than no change), and oxynitrides, the interface's own dipole and the other properties are unchecked.", "properties": {"barrier for holes": {"bar": "missed, with an error in a change of 0.63 eV, where 0.5 was allowed and predicting no change gives 1.03", "least_change_taken_as_resolved": "0.65 eV"}}, "failed": {"barrier for electrons": "an error in a change of 1.63 eV, against a bar of 0.50 and 1.60 for predicting no change"}}, "known_limit": "Against 12 measured cases on GaN and SiC, ten of this method's conduction edges were within about 0.8 eV, as often high as low. MgO's was about 3 eV too low, and that of an oxide of Al and Ti 1.5 eV too high. So a change in the barrier for electrons between insulators was no better than predicting none. Where our DFT code holds a lanthanide's 4f shell in the core, it uses pslibrary's PAW files with an added f projector. That projector was set by agreement with VASP, so a repeat in VASP isn't wholly independent.", "caveats": ["The learned potential treated Dy as Y. DFT has Dy with its 4f shell in the core, so the edges leave out any 4f levels.", "By our own rule, a cell is partly crystallised if its cations' strongest Bragg peak is over half a perfect crystal's. Glassy ones have 0.15 to 0.4 of it, and some lie between.", "The hybrid's gaps of these glasses can miss those of real films by about 2 eV either way. Silica's is 9.9 eV against a measured 8.9 (Afanas'ev and Stesmans, 2000), and MgO's barriers on GaN are 2.3 eV for holes and 0.1 for electrons, against a measured 1.2 and 2.8 (Supardan and colleagues, 2019)."], "quench_ps": 13.8, "partly_crystallised": false, "strongest_bragg_peak_of_the_cations": 0.272, "barriers_ev": {"electrons": 0.861, "holes": 1.744}, "r2scan_gap_at_one_k_point_ev": 1.655, "largest_force_left_ev_angstrom": 0.12, "structure_from_learned_potential": {"lattice_angstrom": [[9.228, 5.328, 0.0], [-9.228, 5.328, 0.0], [0.0, 0.0, 44.958]], "sites_fractional": [["Si", 0.9934, 0.4941, 0.6102], ["Si", 0.1688, 0.8356, 0.6108], ["Si", 0.0017, 0.0015, 0.6098], ["Si", 0.1665, 0.3383, 0.6103], ["Si", 0.3328, 0.6681, 0.6057], ["Si", 0.3336, 0.1692, 0.611], ["Si", 0.5015, 0.5012, 0.6107], ["Si", 0.6593, 0.8288, 0.6103], ["Si", 0.502, 0.0039, 0.6096], ["Si", 0.6663, 0.3371, 0.61], ["Si", 0.8333, 0.6714, 0.6104], ["Si", 0.8341, 0.1631, 0.6104], ["C", 0.163, 0.6649, 0.5963], ["C", 0.3332, 0.0022, 0.5961], ["C", 0.1676, 0.1701, 0.5961], ["C", 0.3354, 0.5019, 0.5954], ["C", 0.4988, 0.8355, 0.5949], ["C", 0.499, 0.3343, 0.5959], ["C", 0.6654, 0.6667, 0.5956], ["C", 0.8303, 0.9953, 0.5961], ["C", 0.6692, 0.1701, 0.5959], ["C", 0.8323, 0.5031, 0.5957], ["C", 0.0023, 0.835, 0.5958], ["C", 0.9985, 0.3321, 0.5954], ["Si", 0.1656, 0.6663, 0.5536], ["Si", 0.333, 0.0008, 0.5541], ["Si", 0.1668, 0.1672, 0.5541], ["Si", 0.3338, 0.5001, 0.5534], ["Si", 0.5001, 0.8339, 0.5531], ["Si", 0.4997, 0.3334, 0.554], ["Si", 0.6667, 0.6665, 0.5539], ["Si", 0.8327, 0.999, 0.554], ["Si", 0.6674, 0.1677, 0.554], ["Si", 0.8329, 0.5004, 0.5539], ["Si", 0.0005, 0.8337, 0.554], ["Si", 0.9993, 0.3327, 0.5538], ["C", 0.1667, 0.5, 0.5397], ["C", 0.3333, 0.8333, 0.5397], ["C", 0.1667, 1.0, 0.5397], ["C", 0.3333, 0.3333, 0.5397], ["C", 0.5, 0.6667, 0.5397], ["C", 0.5, 0.1667, 0.5397], ["C", 0.6667, 0.5, 0.5397], ["C", 0.8333, 0.8333, 0.5397], ["C", 0.6667, 1.0, 0.5397], ["C", 0.8333, 0.3333, 0.5397], ["C", 0.0, 0.6667, 0.5397], ["C", 0.0, 0.1667, 0.5397], ["Si", 0.1667, 0.5, 0.4975], ["Si", 0.3333, 0.8333, 0.4975], ["Si", 0.1667, 1.0, 0.4975], ["Si", 0.3333, 0.3333, 0.4975], ["Si", 0.5, 0.6667, 0.4975], ["Si", 0.5, 0.1667, 0.4975], ["Si", 0.6667, 0.5, 0.4975], ["Si", 0.8333, 0.8333, 0.4975], ["Si", 0.6667, 1.0, 0.4975], ["Si", 0.8333, 0.3333, 0.4975], ["Si", 0.0, 0.6667, 0.4975], ["Si", 0.0, 0.1667, 0.4975], ["C", 0.1667, 0.6667, 0.4835], ["C", 0.3333, 0.0, 0.4835], ["C", 0.1667, 0.1667, 0.4835], ["C", 0.3333, 0.5, 0.4835], ["C", 0.5, 0.8333, 0.4835], ["C", 0.5, 0.3333, 0.4835], ["C", 0.6667, 0.6667, 0.4835], ["C", 0.8333, 0.0, 0.4835], ["C", 0.6667, 0.1667, 0.4835], ["C", 0.8333, 0.5, 0.4835], ["C", 0.0, 0.8333, 0.4835], ["C", 0.0, 0.3333, 0.4835], ["Si", 0.1667, 0.6667, 0.4415], ["Si", 0.3333, 0.0, 0.4415], ["Si", 0.1667, 0.1667, 0.4415], ["Si", 0.3333, 0.5, 0.4415], ["Si", 0.5, 0.8333, 0.4415], ["Si", 0.5, 0.3333, 0.4415], ["Si", 0.6667, 0.6667, 0.4415], ["Si", 0.8333, 0.0, 0.4415], ["Si", 0.6667, 0.1667, 0.4415], ["Si", 0.8333, 0.5, 0.4415], ["Si", 0.0, 0.8333, 0.4415], ["Si", 0.0, 0.3333, 0.4415], ["C", 1.0, 0.5, 0.4277], ["C", 0.1667, 0.8333, 0.4277], ["C", 0.0, 0.0, 0.4277], ["C", 0.1667, 0.3333, 0.4277], ["C", 0.3333, 0.6667, 0.4277], ["C", 0.3333, 0.1667, 0.4277], ["C", 0.5, 0.5, 0.4277], ["C", 0.6667, 0.8333, 0.4277], ["C", 0.5, 1.0, 0.4277], ["C", 0.6667, 0.3333, 0.4277], ["C", 0.8333, 0.6667, 0.4277], ["C", 0.8333, 0.1667, 0.4277], ["Si", 1.0, 0.5, 0.3855], ["Si", 0.1667, 0.8333, 0.3855], ["Si", 0.0, 0.0, 0.3855], ["Si", 0.1667, 0.3333, 0.3855], ["Si", 0.3333, 0.6667, 0.3855], ["Si", 0.3333, 0.1667, 0.3855], ["Si", 0.5, 0.5, 0.3855], ["Si", 0.6667, 0.8333, 0.3855], ["Si", 0.5, 1.0, 0.3855], ["Si", 0.6667, 0.3333, 0.3855], ["Si", 0.8333, 0.6667, 0.3855], ["Si", 0.8333, 0.1667, 0.3855], ["C", 0.1667, 0.6667, 0.3715], ["C", 0.3333, 0.0, 0.3715], ["C", 0.1667, 0.1667, 0.3715], ["C", 0.3333, 0.5, 0.3715], ["C", 0.5, 0.8333, 0.3715], ["C", 0.5, 0.3333, 0.3715], ["C", 0.6667, 0.6667, 0.3715], ["C", 0.8333, 0.0, 0.3715], ["C", 0.6667, 0.1667, 0.3715], ["C", 0.8333, 0.5, 0.3715], ["C", 0.0, 0.8333, 0.3715], ["C", 0.0, 0.3333, 0.3715], ["H", 0.1667, 0.6667, 0.3477], ["H", 0.3333, 0.0, 0.3477], ["H", 0.1667, 0.1667, 0.3477], ["H", 0.3333, 0.5, 0.3477], ["H", 0.5, 0.8333, 0.3477], ["H", 0.5, 0.3333, 0.3477], ["H", 0.6667, 0.6667, 0.3477], ["H", 0.8333, 0.0, 0.3477], ["H", 0.6667, 0.1667, 0.3477], ["H", 0.8333, 0.5, 0.3477], ["H", 0.0, 0.8333, 0.3477], ["H", 0.0, 0.3333, 0.3477], ["Si", 0.0005, 0.5034, 0.9981], ["Si", 0.1728, 0.8377, 0.9993], ["Si", 0.0071, 0.0034, 0.9989], ["Si", 0.1705, 0.3351, 0.9992], ["Si", 0.3361, 0.6666, 0.0004], ["Si", 0.3368, 0.1711, 0.0044], ["Si", 0.5055, 0.5112, 0.9981], ["Si", 0.6742, 0.8429, 0.999], ["Si", 0.5067, 0.0069, 0.9998], ["Si", 0.6673, 0.3369, 0.9992], ["Si", 0.8394, 0.6716, 0.9982], ["Si", 0.8383, 0.1728, 0.9998], ["C", 0.1684, 0.6691, 0.0132], ["C", 0.3374, 0.0028, 0.0145], ["C", 0.1683, 0.1691, 0.0147], ["C", 0.3363, 0.5009, 0.0141], ["C", 0.5034, 0.8369, 0.0137], ["C", 0.5032, 0.341, 0.0135], ["C", 0.6731, 0.6733, 0.0131], ["C", 0.8412, 0.0068, 0.0136], ["C", 0.6713, 0.1722, 0.0142], ["C", 0.8351, 0.5036, 0.0133], ["C", 0.0052, 0.8367, 0.0133], ["C", 0.0048, 0.3391, 0.0133], ["Si", 0.1664, 0.6667, 0.0555], ["Si", 0.3337, 0.0, 0.0564], ["Si", 0.1665, 0.1669, 0.0564], ["Si", 0.3339, 0.5001, 0.0557], ["Si", 0.5008, 0.8339, 0.0556], ["Si", 0.5006, 0.3351, 0.0559], ["Si", 0.6678, 0.6678, 0.0552], ["Si", 0.8347, 0.001, 0.0556], ["Si", 0.6678, 0.1676, 0.0558], ["Si", 0.8338, 0.5007, 0.0553], ["Si", 0.0004, 0.8336, 0.0555], ["Si", 0.0009, 0.3348, 0.0554], ["C", 0.1667, 0.5, 0.0699], ["C", 0.3333, 0.8333, 0.0699], ["C", 0.1667, 1.0, 0.0699], ["C", 0.3333, 0.3333, 0.0699], ["C", 0.5, 0.6667, 0.0699], ["C", 0.5, 0.1667, 0.0699], ["C", 0.6667, 0.5, 0.0699], ["C", 0.8333, 0.8333, 0.0699], ["C", 0.6667, 1.0, 0.0699], ["C", 0.8333, 0.3333, 0.0699], ["C", 0.0, 0.6667, 0.0699], ["C", 0.0, 0.1667, 0.0699], ["Si", 0.1667, 0.5, 0.112], ["Si", 0.3333, 0.8333, 0.112], ["Si", 0.1667, 1.0, 0.112], ["Si", 0.3333, 0.3333, 0.112], ["Si", 0.5, 0.6667, 0.112], ["Si", 0.5, 0.1667, 0.112], ["Si", 0.6667, 0.5, 0.112], ["Si", 0.8333, 0.8333, 0.112], ["Si", 0.6667, 1.0, 0.112], ["Si", 0.8333, 0.3333, 0.112], ["Si", 0.0, 0.6667, 0.112], ["Si", 0.0, 0.1667, 0.112], ["C", 0.1667, 0.6667, 0.126], ["C", 0.3333, 0.0, 0.126], ["C", 0.1667, 0.1667, 0.126], ["C", 0.3333, 0.5, 0.126], ["C", 0.5, 0.8333, 0.126], ["C", 0.5, 0.3333, 0.126], ["C", 0.6667, 0.6667, 0.126], ["C", 0.8333, 0.0, 0.126], ["C", 0.6667, 0.1667, 0.126], ["C", 0.8333, 0.5, 0.126], ["C", 0.0, 0.8333, 0.126], ["C", 0.0, 0.3333, 0.126], ["Si", 0.1667, 0.6667, 0.168], ["Si", 0.3333, 0.0, 0.168], ["Si", 0.1667, 0.1667, 0.168], ["Si", 0.3333, 0.5, 0.168], ["Si", 0.5, 0.8333, 0.168], ["Si", 0.5, 0.3333, 0.168], ["Si", 0.6667, 0.6667, 0.168], ["Si", 0.8333, 0.0, 0.168], ["Si", 0.6667, 0.1667, 0.168], ["Si", 0.8333, 0.5, 0.168], ["Si", 0.0, 0.8333, 0.168], ["Si", 0.0, 0.3333, 0.168], ["C", 1.0, 0.5, 0.1819], ["C", 0.1667, 0.8333, 0.1819], ["C", 0.0, 0.0, 0.1819], ["C", 0.1667, 0.3333, 0.1819], ["C", 0.3333, 0.6667, 0.1819], ["C", 0.3333, 0.1667, 0.1819], ["C", 0.5, 0.5, 0.1819], ["C", 0.6667, 0.8333, 0.1819], ["C", 0.5, 1.0, 0.1819], ["C", 0.6667, 0.3333, 0.1819], ["C", 0.8333, 0.6667, 0.1819], ["C", 0.8333, 0.1667, 0.1819], ["Si", 1.0, 0.5, 0.224], ["Si", 0.1667, 0.8333, 0.224], ["Si", 0.0, 0.0, 0.224], ["Si", 0.1667, 0.3333, 0.224], ["Si", 0.3333, 0.6667, 0.224], ["Si", 0.3333, 0.1667, 0.224], ["Si", 0.5, 0.5, 0.224], ["Si", 0.6667, 0.8333, 0.224], ["Si", 0.5, 1.0, 0.224], ["Si", 0.6667, 0.3333, 0.224], ["Si", 0.8333, 0.6667, 0.224], ["Si", 0.8333, 0.1667, 0.224], ["C", 0.1667, 0.6667, 0.238], ["C", 0.3333, 0.0, 0.238], ["C", 0.1667, 0.1667, 0.238], ["C", 0.3333, 0.5, 0.238], ["C", 0.5, 0.8333, 0.238], ["C", 0.5, 0.3333, 0.238], ["C", 0.6667, 0.6667, 0.238], ["C", 0.8333, 0.0, 0.238], ["C", 0.6667, 0.1667, 0.238], ["C", 0.8333, 0.5, 0.238], ["C", 0.0, 0.8333, 0.238], ["C", 0.0, 0.3333, 0.238], ["H", 0.1667, 0.6667, 0.2618], ["H", 0.3333, 0.0, 0.2618], ["H", 0.1667, 0.1667, 0.2618], ["H", 0.3333, 0.5, 0.2618], ["H", 0.5, 0.8333, 0.2618], ["H", 0.5, 0.3333, 0.2618], ["H", 0.6667, 0.6667, 0.2618], ["H", 0.8333, 0.0, 0.2618], ["H", 0.6667, 0.1667, 0.2618], ["H", 0.8333, 0.5, 0.2618], ["H", 0.0, 0.8333, 0.2618], ["H", 0.0, 0.3333, 0.2618], ["O", 0.6424, 0.807, 0.835], ["Dy", 0.7382, 0.642, 0.74], ["Dy", 0.6933, 0.7085, 0.9321], ["Dy", 0.3201, 0.952, 0.8641], ["Dy", 0.1541, 0.19, 0.6767], ["Be", 0.8268, 0.2648, 0.8707], ["O", 0.0311, 0.0153, 0.9627], ["Be", 0.0425, 0.8532, 0.8395], ["O", 0.1853, 0.8471, 0.9627], ["O", 0.6827, 0.0565, 0.7451], ["O", 0.1573, 0.7564, 0.7106], ["Dy", 0.3623, 0.9721, 0.6799], ["Dy", 0.2846, 0.7908, 0.7924], ["O", 0.7704, 0.847, 0.7604], ["O", 0.0364, 0.8104, 0.8757], ["O", 0.8384, 0.1546, 0.6462], ["O", 0.7219, 0.3225, 0.8609], ["O", 0.7081, 0.5592, 0.8991], ["O", 0.0686, 0.0413, 0.7711], ["O", 0.1722, 0.3207, 0.9633], ["Dy", 0.5497, 0.8106, 0.7469], ["O", 0.5124, 0.5338, 0.9622], ["O", 0.6895, 0.2316, 0.7858], ["O", 0.5717, 0.4038, 0.7305], ["O", 0.3404, 0.4115, 0.701], ["O", 0.4147, 0.2382, 0.7814], ["O", 0.6338, 0.8081, 0.6462], ["O", 0.8453, 0.1843, 0.9634], ["O", 0.9123, 0.7229, 0.8207], ["O", 0.6645, 0.3456, 0.6465], ["Be", 0.0854, 0.4964, 0.9027], ["O", 0.8383, 0.6886, 0.6465], ["O", 0.0397, 0.5672, 0.7976], ["Be", 0.687, 0.0785, 0.7832], ["O", 0.8533, 0.6818, 0.9616], ["O", 0.9755, 0.4826, 0.646], ["Be", 0.3009, 0.7947, 0.7279], ["O", 0.3787, 0.1739, 0.8496], ["O", 0.5006, 0.5008, 0.6469], ["O", 0.3316, 0.654, 0.9645], ["O", 0.5042, 0.0159, 0.9643], ["O", 0.8477, 0.9019, 0.9003], ["O", 0.4232, 0.816, 0.7039], ["Dy", 0.4407, 0.6359, 0.6771], ["Dy", 0.0441, 0.5397, 0.7437], ["Dy", 0.2604, 0.0953, 0.9376], ["O", 0.7866, 0.1545, 0.8986], ["O", 0.5228, 0.9706, 0.8512], ["Dy", 0.1472, 0.2709, 0.867], ["O", 0.0977, 0.3577, 0.9079], ["O", 0.1748, 0.8296, 0.6471], ["O", 0.364, 0.7074, 0.8259], ["O", 0.3362, 0.9796, 0.9106], ["O", 0.2697, 0.1037, 0.7056], ["O", 0.8417, 0.1008, 0.7967], ["Dy", 0.1065, 0.921, 0.734], ["O", 0.9637, 0.0623, 0.7043], ["O", 0.897, 0.4591, 0.7062], ["Dy", 0.9542, 0.118, 0.9298], ["O", 0.5077, 0.5851, 0.7726], ["Dy", 0.7989, 0.3207, 0.9338], ["Dy", 0.0316, 0.6914, 0.9294], ["O", 0.0072, 0.0052, 0.646], ["Dy", 0.3749, 0.3894, 0.7496], ["Dy", 0.9115, 0.1039, 0.748], ["Dy", 0.9898, 0.655, 0.6759], ["Be", 0.998, 0.9448, 0.8824], ["Dy", 0.8202, 0.8659, 0.6765], ["O", 0.9529, 0.6905, 0.7617], ["O", 0.5387, 0.9236, 0.7922], ["Dy", 0.7835, 0.2762, 0.6754], ["O", 0.0194, 0.999, 0.8432], ["O", 0.3814, 0.31, 0.9219], ["Dy", 0.3189, 0.4829, 0.9303], ["O", 0.2064, 0.6483, 0.9116], ["O", 0.3672, 0.4578, 0.8717], ["Dy", 0.4501, 0.5592, 0.8253], ["O", 0.6204, 0.7116, 0.7075], ["O", 0.5315, 0.7601, 0.9095], ["O", 0.9369, 0.4924, 0.9001], ["O", 0.3354, 0.1719, 0.6477], ["Dy", 0.2176, 0.1234, 0.8081], ["O", 0.5058, 0.0018, 0.645], ["Dy", 0.5801, 0.2711, 0.8208], ["Dy", 0.5007, 0.3397, 0.6815], ["Dy", 0.4019, 0.8363, 0.9342], ["Dy", 0.0046, 0.3391, 0.8053], ["Dy", 0.8354, 0.8927, 0.8068], ["O", 0.6571, 0.3349, 0.9635], ["Dy", 0.5061, 0.3697, 0.8826], ["O", 0.046, 0.3398, 0.7562], ["O", 0.1133, 0.0909, 0.9], ["O", 0.9087, 0.768, 0.7062], ["Dy", 0.5356, 0.1676, 0.7461], ["O", 0.9864, 0.5042, 0.9616], ["O", 0.1933, 0.901, 0.8213], ["Be", 0.9633, 0.6598, 0.7947], ["O", 0.6127, 0.4811, 0.836], ["O", 0.9628, 0.2972, 0.8525], ["O", 0.2121, 0.3332, 0.8167], ["O", 0.3322, 0.9411, 0.7492], ["Be", 0.521, 0.8589, 0.8255], ["O", 0.5655, 0.1772, 0.6972], ["O", 0.285, 0.6746, 0.7518], ["Dy", 0.8363, 0.5695, 0.8621], ["O", 0.6905, 0.8622, 0.9635], ["O", 0.1762, 0.3553, 0.6458], ["Dy", 0.6704, 0.9238, 0.8783]]}, "structure_after_r2scan": {"lattice_angstrom": [[9.228, 5.328, 0.0], [-9.228, 5.328, 0.0], [0.0, 0.0, 44.958]], "sites_fractional": [["Si", 0.99, 0.4876, 0.6103], ["Si", 0.1651, 0.8308, 0.6109], ["Si", 0.9971, 0.9958, 0.6099], ["Si", 0.1636, 0.3335, 0.6109], ["Si", 0.33, 0.6647, 0.6009], ["Si", 0.3294, 0.1634, 0.611], ["Si", 0.5012, 0.496, 0.6109], ["Si", 0.6556, 0.8228, 0.6104], ["Si", 0.4985, 0.0002, 0.61], ["Si", 0.6635, 0.3322, 0.6102], ["Si", 0.8309, 0.6671, 0.61], ["Si", 0.8322, 0.1585, 0.6107], ["C", 0.16, 0.6605, 0.5963], ["C", 0.3303, 0.9976, 0.5963], ["C", 0.1642, 0.1658, 0.5965], ["C", 0.3338, 0.4985, 0.5961], ["C", 0.4967, 0.8328, 0.5948], ["C", 0.4961, 0.3292, 0.5962], ["C", 0.663, 0.6623, 0.5956], ["C", 0.8267, 0.9907, 0.5963], ["C", 0.6669, 0.1658, 0.5964], ["C", 0.8299, 0.4988, 0.596], ["C", 0.0001, 0.8311, 0.5958], ["C", 0.9969, 0.3277, 0.5956], ["Si", 0.1646, 0.6656, 0.553], ["Si", 0.3325, 0.0003, 0.5542], ["Si", 0.1658, 0.1662, 0.5543], ["Si", 0.3337, 0.4992, 0.553], ["Si", 0.5005, 0.8341, 0.5526], ["Si", 0.4997, 0.3326, 0.5541], ["Si", 0.6666, 0.6657, 0.5539], ["Si", 0.8321, 0.9979, 0.5542], ["Si", 0.667, 0.1672, 0.5543], ["Si", 0.8322, 0.4993, 0.554], ["Si", 0.0003, 0.8334, 0.554], ["Si", 0.9987, 0.3315, 0.554], ["C", 0.1667, 0.5, 0.5397], ["C", 0.3333, 0.8333, 0.5397], ["C", 0.1667, 1.0, 0.5397], ["C", 0.3333, 0.3333, 0.5397], ["C", 0.5, 0.6667, 0.5397], ["C", 0.5, 0.1667, 0.5397], ["C", 0.6667, 0.5, 0.5397], ["C", 0.8333, 0.8333, 0.5397], ["C", 0.6667, 1.0, 0.5397], ["C", 0.8333, 0.3333, 0.5397], ["C", 0.0, 0.6667, 0.5397], ["C", 0.0, 0.1667, 0.5397], ["Si", 0.1667, 0.5, 0.4975], ["Si", 0.3333, 0.8333, 0.4975], ["Si", 0.1667, 1.0, 0.4975], ["Si", 0.3333, 0.3333, 0.4975], ["Si", 0.5, 0.6667, 0.4975], ["Si", 0.5, 0.1667, 0.4975], ["Si", 0.6667, 0.5, 0.4975], ["Si", 0.8333, 0.8333, 0.4975], ["Si", 0.6667, 1.0, 0.4975], ["Si", 0.8333, 0.3333, 0.4975], ["Si", 0.0, 0.6667, 0.4975], ["Si", 0.0, 0.1667, 0.4975], ["C", 0.1667, 0.6667, 0.4835], ["C", 0.3333, 0.0, 0.4835], ["C", 0.1667, 0.1667, 0.4835], ["C", 0.3333, 0.5, 0.4835], ["C", 0.5, 0.8333, 0.4835], ["C", 0.5, 0.3333, 0.4835], ["C", 0.6667, 0.6667, 0.4835], ["C", 0.8333, 0.0, 0.4835], ["C", 0.6667, 0.1667, 0.4835], ["C", 0.8333, 0.5, 0.4835], ["C", 0.0, 0.8333, 0.4835], ["C", 0.0, 0.3333, 0.4835], ["Si", 0.1667, 0.6667, 0.4415], ["Si", 0.3333, 0.0, 0.4415], ["Si", 0.1667, 0.1667, 0.4415], ["Si", 0.3333, 0.5, 0.4415], ["Si", 0.5, 0.8333, 0.4415], ["Si", 0.5, 0.3333, 0.4415], ["Si", 0.6667, 0.6667, 0.4415], ["Si", 0.8333, 0.0, 0.4415], ["Si", 0.6667, 0.1667, 0.4415], ["Si", 0.8333, 0.5, 0.4415], ["Si", 0.0, 0.8333, 0.4415], ["Si", 0.0, 0.3333, 0.4415], ["C", 1.0, 0.5, 0.4277], ["C", 0.1667, 0.8333, 0.4277], ["C", 0.0, 0.0, 0.4277], ["C", 0.1667, 0.3333, 0.4277], ["C", 0.3333, 0.6667, 0.4277], ["C", 0.3333, 0.1667, 0.4277], ["C", 0.5, 0.5, 0.4277], ["C", 0.6667, 0.8333, 0.4277], ["C", 0.5, 1.0, 0.4277], ["C", 0.6667, 0.3333, 0.4277], ["C", 0.8333, 0.6667, 0.4277], ["C", 0.8333, 0.1667, 0.4277], ["Si", 1.0, 0.5, 0.3855], ["Si", 0.1667, 0.8333, 0.3855], ["Si", 0.0, 0.0, 0.3855], ["Si", 0.1667, 0.3333, 0.3855], ["Si", 0.3333, 0.6667, 0.3855], ["Si", 0.3333, 0.1667, 0.3855], ["Si", 0.5, 0.5, 0.3855], ["Si", 0.6667, 0.8333, 0.3855], ["Si", 0.5, 1.0, 0.3855], ["Si", 0.6667, 0.3333, 0.3855], ["Si", 0.8333, 0.6667, 0.3855], ["Si", 0.8333, 0.1667, 0.3855], ["C", 0.1667, 0.6667, 0.3715], ["C", 0.3333, 0.0, 0.3715], ["C", 0.1667, 0.1667, 0.3715], ["C", 0.3333, 0.5, 0.3715], ["C", 0.5, 0.8333, 0.3715], ["C", 0.5, 0.3333, 0.3715], ["C", 0.6667, 0.6667, 0.3715], ["C", 0.8333, 0.0, 0.3715], ["C", 0.6667, 0.1667, 0.3715], ["C", 0.8333, 0.5, 0.3715], ["C", 0.0, 0.8333, 0.3715], ["C", 0.0, 0.3333, 0.3715], ["H", 0.1667, 0.6667, 0.3477], ["H", 0.3333, 0.0, 0.3477], ["H", 0.1667, 0.1667, 0.3477], ["H", 0.3333, 0.5, 0.3477], ["H", 0.5, 0.8333, 0.3477], ["H", 0.5, 0.3333, 0.3477], ["H", 0.6667, 0.6667, 0.3477], ["H", 0.8333, 0.0, 0.3477], ["H", 0.6667, 0.1667, 0.3477], ["H", 0.8333, 0.5, 0.3477], ["H", 0.0, 0.8333, 0.3477], ["H", 0.0, 0.3333, 0.3477], ["Si", 0.9991, 0.502, 0.9978], ["Si", 0.1683, 0.834, 0.9991], ["Si", 0.0039, 0.0002, 0.0003], ["Si", 0.169, 0.3357, 0.9995], ["Si", 0.3333, 0.6651, 0.9999], ["Si", 0.3368, 0.1706, 0.0091], ["Si", 0.4998, 0.5073, 0.9988], ["Si", 0.6745, 0.8406, 0.9982], ["Si", 0.507, 0.0053, 0.9992], ["Si", 0.6683, 0.3352, 0.9988], ["Si", 0.8362, 0.6685, 0.998], ["Si", 0.8375, 0.1713, 0.0003], ["C", 0.167, 0.668, 0.0131], ["C", 0.336, 0.0015, 0.0137], ["C", 0.168, 0.1681, 0.0148], ["C", 0.334, 0.5008, 0.0145], ["C", 0.5033, 0.8353, 0.0128], ["C", 0.5031, 0.3394, 0.0133], ["C", 0.6703, 0.6706, 0.0126], ["C", 0.8388, 0.0045, 0.0138], ["C", 0.6699, 0.1702, 0.014], ["C", 0.8339, 0.5021, 0.0132], ["C", 0.0024, 0.8336, 0.0135], ["C", 0.0032, 0.3379, 0.0134], ["Si", 0.1656, 0.666, 0.0553], ["Si", 0.3333, 0.9991, 0.0567], ["Si", 0.166, 0.1668, 0.0571], ["Si", 0.3334, 0.5006, 0.0559], ["Si", 0.5014, 0.8335, 0.0551], ["Si", 0.5014, 0.3354, 0.0566], ["Si", 0.6673, 0.6677, 0.055], ["Si", 0.8337, 0.0002, 0.0557], ["Si", 0.6679, 0.1673, 0.0557], ["Si", 0.8338, 0.5003, 0.0552], ["Si", 0.9995, 0.8322, 0.0555], ["Si", 0.0007, 0.3351, 0.0554], ["C", 0.1667, 0.5, 0.0699], ["C", 0.3333, 0.8333, 0.0699], ["C", 0.1667, 1.0, 0.0699], ["C", 0.3333, 0.3333, 0.0699], ["C", 0.5, 0.6667, 0.0699], ["C", 0.5, 0.1667, 0.0699], ["C", 0.6667, 0.5, 0.0699], ["C", 0.8333, 0.8333, 0.0699], ["C", 0.6667, 1.0, 0.0699], ["C", 0.8333, 0.3333, 0.0699], ["C", 0.0, 0.6667, 0.0699], ["C", 0.0, 0.1667, 0.0699], ["Si", 0.1667, 0.5, 0.112], ["Si", 0.3333, 0.8333, 0.112], ["Si", 0.1667, 1.0, 0.112], ["Si", 0.3333, 0.3333, 0.112], ["Si", 0.5, 0.6667, 0.112], ["Si", 0.5, 0.1667, 0.112], ["Si", 0.6667, 0.5, 0.112], ["Si", 0.8333, 0.8333, 0.112], ["Si", 0.6667, 1.0, 0.112], ["Si", 0.8333, 0.3333, 0.112], ["Si", 0.0, 0.6667, 0.112], ["Si", 0.0, 0.1667, 0.112], ["C", 0.1667, 0.6667, 0.126], ["C", 0.3333, 0.0, 0.126], ["C", 0.1667, 0.1667, 0.126], ["C", 0.3333, 0.5, 0.126], ["C", 0.5, 0.8333, 0.126], ["C", 0.5, 0.3333, 0.126], ["C", 0.6667, 0.6667, 0.126], ["C", 0.8333, 0.0, 0.126], ["C", 0.6667, 0.1667, 0.126], ["C", 0.8333, 0.5, 0.126], ["C", 0.0, 0.8333, 0.126], ["C", 0.0, 0.3333, 0.126], ["Si", 0.1667, 0.6667, 0.168], ["Si", 0.3333, 0.0, 0.168], ["Si", 0.1667, 0.1667, 0.168], ["Si", 0.3333, 0.5, 0.168], ["Si", 0.5, 0.8333, 0.168], ["Si", 0.5, 0.3333, 0.168], ["Si", 0.6667, 0.6667, 0.168], ["Si", 0.8333, 0.0, 0.168], ["Si", 0.6667, 0.1667, 0.168], ["Si", 0.8333, 0.5, 0.168], ["Si", 0.0, 0.8333, 0.168], ["Si", 0.0, 0.3333, 0.168], ["C", 1.0, 0.5, 0.1819], ["C", 0.1667, 0.8333, 0.1819], ["C", 0.0, 0.0, 0.1819], ["C", 0.1667, 0.3333, 0.1819], ["C", 0.3333, 0.6667, 0.1819], ["C", 0.3333, 0.1667, 0.1819], ["C", 0.5, 0.5, 0.1819], ["C", 0.6667, 0.8333, 0.1819], ["C", 0.5, 1.0, 0.1819], ["C", 0.6667, 0.3333, 0.1819], ["C", 0.8333, 0.6667, 0.1819], ["C", 0.8333, 0.1667, 0.1819], ["Si", 1.0, 0.5, 0.224], ["Si", 0.1667, 0.8333, 0.224], ["Si", 0.0, 0.0, 0.224], ["Si", 0.1667, 0.3333, 0.224], ["Si", 0.3333, 0.6667, 0.224], ["Si", 0.3333, 0.1667, 0.224], ["Si", 0.5, 0.5, 0.224], ["Si", 0.6667, 0.8333, 0.224], ["Si", 0.5, 1.0, 0.224], ["Si", 0.6667, 0.3333, 0.224], ["Si", 0.8333, 0.6667, 0.224], ["Si", 0.8333, 0.1667, 0.224], ["C", 0.1667, 0.6667, 0.238], ["C", 0.3333, 0.0, 0.238], ["C", 0.1667, 0.1667, 0.238], ["C", 0.3333, 0.5, 0.238], ["C", 0.5, 0.8333, 0.238], ["C", 0.5, 0.3333, 0.238], ["C", 0.6667, 0.6667, 0.238], ["C", 0.8333, 0.0, 0.238], ["C", 0.6667, 0.1667, 0.238], ["C", 0.8333, 0.5, 0.238], ["C", 0.0, 0.8333, 0.238], ["C", 0.0, 0.3333, 0.238], ["H", 0.1667, 0.6667, 0.2618], ["H", 0.3333, 0.0, 0.2618], ["H", 0.1667, 0.1667, 0.2618], ["H", 0.3333, 0.5, 0.2618], ["H", 0.5, 0.8333, 0.2618], ["H", 0.5, 0.3333, 0.2618], ["H", 0.6667, 0.6667, 0.2618], ["H", 0.8333, 0.0, 0.2618], ["H", 0.6667, 0.1667, 0.2618], ["H", 0.8333, 0.5, 0.2618], ["H", 0.0, 0.8333, 0.2618], ["H", 0.0, 0.3333, 0.2618], ["O", 0.609, 0.7652, 0.8344], ["Dy", 0.7204, 0.6141, 0.7392], ["Dy", 0.6659, 0.6671, 0.9321], ["Dy", 0.2839, 0.905, 0.865], ["Dy", 0.1427, 0.1731, 0.6768], ["Be", 0.7862, 0.2175, 0.8713], ["O", 0.0232, 0.0082, 0.9641], ["Be", 0.0116, 0.8171, 0.8401], ["O", 0.1784, 0.8419, 0.9625], ["O", 0.6555, 0.0203, 0.7457], ["O", 0.1372, 0.7351, 0.7103], ["Dy", 0.3501, 0.95, 0.6806], ["Dy", 0.2562, 0.7594, 0.7922], ["O", 0.7421, 0.8113, 0.7604], ["O", 0.0117, 0.7819, 0.8769], ["O", 0.8381, 0.1486, 0.6465], ["O", 0.6873, 0.2845, 0.8639], ["O", 0.67, 0.5229, 0.8982], ["O", 0.04, 0.006, 0.772], ["O", 0.1721, 0.3208, 0.9641], ["Dy", 0.5217, 0.7746, 0.747], ["O", 0.4964, 0.519, 0.9629], ["O", 0.6637, 0.1952, 0.7869], ["O", 0.5527, 0.3741, 0.7314], ["O", 0.3279, 0.3887, 0.701], ["O", 0.3866, 0.2015, 0.7825], ["O", 0.621, 0.7953, 0.6461], ["O", 0.8412, 0.1758, 0.9639], ["O", 0.8822, 0.6857, 0.8217], ["O", 0.6585, 0.3361, 0.6469], ["Be", 0.0744, 0.4993, 0.9009], ["O", 0.8327, 0.6817, 0.6462], ["O", 0.0086, 0.5304, 0.7975], ["Be", 0.6591, 0.041, 0.7836], ["O", 0.8449, 0.676, 0.9612], ["O", 0.9733, 0.4729, 0.646], ["Be", 0.2768, 0.7667, 0.7278], ["O", 0.3468, 0.1294, 0.8502], ["O", 0.4972, 0.4891, 0.6472], ["O", 0.3245, 0.6518, 0.964], ["O", 0.5038, 0.0094, 0.9637], ["O", 0.812, 0.854, 0.8997], ["O", 0.3999, 0.7855, 0.7037], ["Dy", 0.4242, 0.6075, 0.6775], ["Dy", 0.0169, 0.511, 0.7442], ["Dy", 0.2252, 0.0813, 0.9357], ["O", 0.7573, 0.1137, 0.8999], ["O", 0.4894, 0.9276, 0.8519], ["Dy", 0.1103, 0.2459, 0.8692], ["O", 0.0853, 0.3636, 0.9064], ["O", 0.1671, 0.8166, 0.6472], ["O", 0.3318, 0.6693, 0.8251], ["O", 0.3084, 0.9684, 0.9104], ["O", 0.2585, 0.0855, 0.706], ["O", 0.8123, 0.061, 0.7969], ["Dy", 0.0865, 0.8996, 0.7334], ["O", 0.9568, 0.0346, 0.7056], ["O", 0.8736, 0.4416, 0.7057], ["Dy", 0.8835, 0.0412, 0.9326], ["O", 0.4753, 0.551, 0.7722], ["Dy", 0.8023, 0.3121, 0.9337], ["Dy", 0.0206, 0.6897, 0.9283], ["O", 0.9969, 0.9934, 0.6462], ["Dy", 0.3559, 0.353, 0.7495], ["Dy", 0.8849, 0.0686, 0.7484], ["Dy", 0.9757, 0.6371, 0.6755], ["Be", 0.9661, 0.9123, 0.8816], ["Dy", 0.8079, 0.8462, 0.6759], ["O", 0.9315, 0.6639, 0.7623], ["O", 0.5089, 0.8878, 0.7926], ["Dy", 0.7662, 0.2568, 0.6756], ["O", 0.9841, 0.9591, 0.8441], ["O", 0.3534, 0.2949, 0.922], ["Dy", 0.3003, 0.4735, 0.9297], ["O", 0.1952, 0.6546, 0.9088], ["O", 0.339, 0.4224, 0.87], ["Dy", 0.4167, 0.5188, 0.8246], ["O", 0.6015, 0.6838, 0.7072], ["O", 0.5053, 0.7295, 0.9111], ["O", 0.9224, 0.4878, 0.9], ["O", 0.3262, 0.1613, 0.6479], ["Dy", 0.1872, 0.0905, 0.8097], ["O", 0.4994, 0.9939, 0.6455], ["Dy", 0.5487, 0.2284, 0.822], ["Dy", 0.4881, 0.3183, 0.6816], ["Dy", 0.3874, 0.832, 0.9338], ["Dy", 0.9697, 0.3006, 0.8051], ["Dy", 0.806, 0.8542, 0.8068], ["O", 0.6611, 0.3333, 0.9631], ["Dy", 0.4724, 0.329, 0.882], ["O", 0.0068, 0.3046, 0.7559], ["O", 0.0685, 0.0608, 0.9012], ["O", 0.8886, 0.7435, 0.7062], ["Dy", 0.5134, 0.1361, 0.7467], ["O", 0.984, 0.5014, 0.9612], ["O", 0.1611, 0.8645, 0.822], ["Be", 0.9356, 0.6262, 0.7954], ["O", 0.5812, 0.4389, 0.8359], ["O", 0.9198, 0.2539, 0.8523], ["O", 0.1737, 0.2939, 0.818], ["O", 0.3112, 0.9133, 0.749], ["Be", 0.4884, 0.8181, 0.8254], ["O", 0.5508, 0.1546, 0.6977], ["O", 0.256, 0.6446, 0.7515], ["Dy", 0.8026, 0.532, 0.8625], ["O", 0.7009, 0.8581, 0.962], ["O", 0.1786, 0.3518, 0.6465], ["Dy", 0.6374, 0.8789, 0.8773]]}, "definitions": "The barrier for holes is the channel's valence edge less the insulator's, and that for electrons is the insulator's conduction edge less the channel's. By our own rule, the glass's valence edge passes over one filled level for every 20 anions, which in oxides usually puts it 0.2 to 0.7 eV under the highest, and with nitrogen can put it further. Its conduction edge passes over up to as many empty levels that are spread over fewer than ten atoms.", "run_times": ["r²SCAN and HSE06 on the channel's crystal in our DFT code (8 atoms): 8 s on 16 vCPUs (Intel Xeon).", "melt, quench and vibrations of the glass with PET-MAD, 6 runs (108 atoms): 1,762 to 3,429 s each on 4 vCPUs (AMD EPYC).", "r²SCAN relaxation of the glass in our DFT code, 6 runs (108 atoms): 103 to 550 s each on 16 vCPUs (AMD EPYC, Intel Xeon).", "levels of the glass in our DFT code, once with HSE06 and twice with dielectric-dependent PBE0, 6 runs (108 atoms): 233 to 528 s each on 16 vCPUs (AMD EPYC, Intel Xeon).", "melt and quench of the insulator on the channel with PET-MAD, 10 runs (276 atoms): 1,282 to 4,456 s each on 16 vCPUs (AMD EPYC).", "r²SCAN relaxation of the stack in our DFT code, 10 runs (372 atoms): 182 to 696 s each on 16 vCPUs (AMD EPYC, Intel Xeon)."]}